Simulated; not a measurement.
{"formula": "RbPaPuO6", "space_group": "Imma", "property": "relaxed structure and formation energy", "method": {"name": "r²SCAN", "program": "dft", "known_error": "On compounds of Pa to Cm in our tests, with or without rVV10, it missed over 50 measured formation enthalpies by 0.07 to 0.08 eV per atom and 147 volumes by 2.2% on average."}, "notes": ["A learned potential took the relaxation's first steps, and DFT finished it. No distortion of lower symmetry was looked for, except any that an order of spins or orbitals brings, so the crystal may be unstable against one.", "The values with spin–orbit coupling rest on a further run, with no atom moved and the spins started along c. All the others leave it out. With Pa to Cm we haven't tested the coupling's effect on the formation energy, which can differ much between functionals.", "The hull is built from a list of measured and predicted phases of these elements, in the same method. Most of those were relaxed by a learned potential and then loosely by DFT, which in a few left the potential's cell as it was.", "In our tests the cohesive energies of Th to Cm missed by up to 1 eV per atom.", "The density takes Pu's mass number as 244.", "A label such as O1 counts that element's sites, in the structure's order.", "The formation energy is relative to bcc Rb, tetragonal Pa, distorted δ-Pu (not its usual form, antiferromagnetic in r²SCAN, unlike the real metal) and O₂ molecules.", "Our list of phases has no other structure of this formula, so none was compared.", "Few compounds of Pa have been made, so a missing competing phase is likelier than usual.", "A partly filled 5f shell has several states in r²SCAN, and a calculation can end in one that is up to 0.1 eV per atom above the lowest, with another gap and another ranking of the magnetic orders.", "The moments on plutonium are the spins alone, without the orbital moment, which opposes the spin and is usually as large or larger. The real moments on plutonium, and their order, may be quite different, or they may vanish.", "Protactinium and plutonium have no stable isotopes, so this crystal is radioactive.", "Its gap is called direct or indirect in the zone of the magnetic cell, which is twice as large as the crystal's primitive cell and folds its bands. r²SCAN puts the filled 5f levels of plutonium too high and the empty ones too low, so the real gap may be much wider than r²SCAN's, as it was by 1.5 to 2 eV in our tests of three dioxides.", "Its band edges weren't searched for again with spin–orbit coupling, so its gap with that may be too wide. Its two gaps alone don't show whether spin–orbit coupling has inverted the bands.", "r²SCAN can choose the wrong magnetic order, or give one to a crystal that really has none."], "caution": "Some of these results are doubtful; see the notes after them.", "values": {"formation_energy_eV_per_atom": -2.988, "energy_above_hull_meV_per_atom": 106, "cohesive_energy_eV_per_atom": 6.03, "band_gap_eV": 0.63, "gap_is_direct": false, "least_direct_gap_eV": 0.68, "density_g_per_cm3": 6.26, "volume_Å3_per_atom": 19.36, "magnetic_order": "antiferromagnetic", "kind_of_order_is_decided_in_this_method": true, "net_moment_μB_per_formula_unit": 0.0, "formation_energy_with_spin_orbit_eV_per_atom": -3.058, "band_gap_with_spin_orbit_eV": 0.68, "dimensions_of_bonding": 3, "is_polar": false, "nearest_neighbours_Å": {"Pu–O": 2.04, "Pa–O": 2.13, "Rb–O": 3.16}, "neighbours": {"Rb": "10 O at 3.16 to 3.74 Å [4 more O at 3.97 to 4.09 Å]", "Pa": "6 O (2 at 2.13 and 4 at 2.18 Å) [PaO₆ octahedron, angles 87 to 93°]", "Pu": "6 O (4 at 2.04 and 2 at 2.10 Å) [PuO₆ octahedron]", "O1": "2 Pu at 2.10 Å (141° apart) and 1 Rb at 3.16 Å", "O2": "2 Pa at 2.13 Å (138° apart) and 1 Rb at 3.67 Å", "O3": "1 Pu at 2.04 Å, 1 Pa at 2.18 Å and 2 Rb at 3.47 and 3.74 Å"}, "shortest_distances_of_other_pairs_Å": {"Pa–Pu": 3.94, "Pu–Pu": 3.96, "Pa–Pa": 3.98}, "lowest_mixture_of_other_formulas": [{"formula": "Rb2Pu2O7", "space_group": "P-1", "share_of_atoms": 0.611, "formation_energy_eV_per_atom": -2.613, "structure_is_by_analogy": true}, {"formula": "Pa2O5", "space_group": "R-3m", "share_of_atoms": 0.389, "formation_energy_eV_per_atom": -3.848, "structure_is_from": "our own calculations"}], "energy_above_that_mixture_meV_per_atom": 106}, "structure": {"cell": {"a": 7.924, "b": 7.95, "c": 11.062}, "sites": [["Rb", "4e", 0, 0.25, 0.5986], ["Pa", "4a", 0, 0, 0], ["Pu", "4c", 0.25, 0.25, 0.25], ["O", "4e", 0, 0.25, 0.3131], ["O", "4e", 0, 0.25, 0.9303], ["O", "16j", 0.2001, 0.0663, 0.127]], "relaxed_in": "r²SCAN", "before_relaxation": {"source": "a calculated one from the Alexandria database", "space_group": "Imma", "cell": {"a": 7.95, "b": 7.952, "c": 11.246}, "sites": [["Rb", "4e", 0, 0.25, 0.6362], ["Pa", "4a", 0, 0, 0], ["Pu", "4c", 0.25, 0.25, 0.25], ["O", "4e", 0, 0.25, 0.3075], ["O", "4e", 0, 0.25, 0.9271], ["O", "16j", 0.1983, 0.0655, 0.1272]]}}, "notes_on_the_results": {"notes": ["The crystal's relaxation moved far from the starting structure."]}, "run_times": {"relaxation_and_ground_state": ["The learned potential PET-OMat, first guess at the structure, which DFT may not use (18 atoms): 10 s on 4 vCPUs (AMD EPYC).", "r²SCAN single point, 3 runs (18 atoms): from 30 s (4×4×4 k-mesh, light settings) to 2.2 min (3×3×3 k-mesh, spin-polarised) on 4 vCPUs (Intel Xeon), summing to 4.0 min.", "r²SCAN single point, 21 runs (spin-polarised): from 33 s (18 atoms, 72 k-points, light settings) to 9.9 min (36 atoms, 64 k-points) on 16 vCPUs, summing to 50 min.", "r²SCAN relaxation (18 atoms, 4×4×4 k-mesh, spin-polarised, 13 steps): 4.5 min on 16 vCPUs (AMD EPYC).", "r²SCAN single point with band energies, 2 runs (36 atoms, 64 k-points, spin-polarised): 6.9 min (bands at 80 k-points) and 10 min (bands at 26 k-points) on 16 vCPUs.", "r²SCAN+SOC single point with band energies (36 atoms, 24 k-points, bands at 10 k-points): 6.8 min on 16 vCPUs (AMD EPYC).", "Together these used 21 vCPU-hours."]}}